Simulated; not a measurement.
{"formula": "SnP4O12", "space_group": "C2/c", "property": "orbital make-up of the electronic states", "method": {"name": "r²SCAN, with Löwdin's projections of the states", "program": "our DFT code", "known_error": "In our tests on 61 crystals, our DFT code and VASP agreed within 0.05 eV on a centre and 1 point on a share nine times in ten, but another choice of orbitals often changes a share by 10 to 60% of itself, and typically moves a centre by 0.1 eV, or by 0.3 for an early metal's d and 0.7 for a metal's p."}, "notes": ["Our DFT code projects the states on free atoms' orbitals, made orthogonal by Löwdin's method, and our own script averages over energy, so counts and shares are approximate.", "A shell's centre is the mean energy of the middle 80% of its filled states, over all its element's atoms, and its marks are the means around their 10% and 90% points. Its count includes its share of the bonds, so a formally empty shell has one too.", "Energies are from the valence-band top, and states are counted down to −12 eV, or −17 for Sn 5s. A shell may have gaps between its marks, so its centre is a mean and needn't be a level. Weight in a distant band can pull a mark far out, and the centre too.", "The shares of the highest filled and the lowest empty state are means over any states that are degenerate with them. Those within 0.3 eV can differ, since a flatter band nearby can outweigh that state.", "These states are calculated without spin–orbit coupling, which would split Sn 5p.", "The remaining notes are on the crystal's structure and ground state.", "The gap in r²SCAN is typically 20 to 30% too narrow, by our tests."], "caution": "Some of these results are doubtful; see the notes after them.", "structure": {"cell": {"a": 12.106, "b": 8.291, "c": 10.261, "beta": 121.09}, "sites": [["Sn", "4e", 0, 0.055, 0.25], ["P", "8f", 0.002, 0.2635, 0.9736], ["P", "8f", 0.206, 0.4884, 0.1841], ["O", "8f", 0.0229, 0.2315, 0.3999], ["O", "8f", 0.0277, 0.1214, 0.904], ["O", "8f", 0.1086, 0.3655, 0.657], ["O", "8f", 0.1225, 0.3794, 0.0336], ["O", "8f", 0.1914, 0.0582, 0.3416], ["O", "8f", 0.2412, 0.408, 0.3263]], "relaxed_in": "r²SCAN", "starting_structure": "a calculated one from the Alexandria database"}, "values": {"filled_shells": {"Sn 5s": {"electrons_per_atom": 0.6, "centre_eV": -9.0, "lower_mark_eV": -11.0, "upper_mark_eV": -5.8}, "Sn 5p": {"electrons_per_atom": 0.9, "centre_eV": -6.28, "lower_mark_eV": -8.3, "upper_mark_eV": -3.0}, "P 3p": {"electrons_per_atom": 1.1, "centre_eV": -6.09, "lower_mark_eV": -10.3, "upper_mark_eV": -1.8}, "O 2p": {"electrons_per_atom": 5.0, "centre_eV": -3.24, "lower_mark_eV": -8.1, "upper_mark_eV": -0.6}}, "shares_within_0.3_eV_of_the_valence_band_top_percent": {"O 2p": 95, "P 3p": 3, "the rest": 3}, "shares_within_0.3_eV_of_the_conduction_band_bottom_percent": {"Sn 5s": 45, "O 2p": 15, "P 3p": 3, "the rest": 36}, "shares_of_the_highest_filled_state_percent": {"O 2p": 96, "P 3p": 2, "the rest": 2}, "shares_of_the_lowest_empty_state_percent": {"Sn 5s": 44, "O 2p": 14, "P 3p": 2, "the rest": 41}}, "ground_state": {"method": "r²SCAN", "program": "our DFT code", "energy_above_hull_meV_per_atom": 20, "magnetic_order": "none"}, "notes_on_the_results": {"notes": ["What a shell has below the lowest energy that is counted, as in the 2s bands of N, O and F, is left out, so its count can be short. That limit may run through a band here, so the marks and centres of P 3p may depend on it.", "The rest of the states lies in shells that aren't named, such as most elements' outer s, or in no orbital, as between the atoms. At the lowest empty state it is so large that the named shells are a poor description.", "The remaining notes are on the crystal's structure and ground state.", "Only estimates put some other structures of this formula higher, so one may still be lower. They rest partly on a stored DFT result in our DFT code's r²SCAN+rVV10, shifted by a fit to the scale of our DFT code's r²SCAN, and partly on structures that a learned potential relaxed, and DFT didn't."]}, "run_times": {"this_property": ["Our DFT code, r²SCAN single point with density of states (34 atoms, 4×4×4 k-mesh, 9×9×9 k-mesh for the density of states): 84 s on 16 vCPUs (AMD EPYC)."]}}